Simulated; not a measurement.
{"formula": "Y6InP2Se3", "space_group": "C2/m", "property": "optical response and colour of a metal", "method": {"name": "r²SCAN", "program": "dft", "known_error": "In our tests on 21 metals, its reflectance near 633 nm missed the measured one by 4 percentage points in the median, but by 19 to 28 in copper, TiN and AuAl₂, and in an earlier test by 38 in VN."}, "notes": ["The spectrum is that of independent particles, without local fields or spin–orbit coupling. The free electrons' damping isn't calculated, but taken as 0.1 eV. The transitions between bands are smeared by 0.1 eV, and their lifetimes, which would smooth peaks and dips, are left out.", "A reflectance is a flat surface's at normal incidence, and the colour is that of its mirror reflection in daylight. They and ε are means over polarisations. The film is free-standing and has that mean ε, and the sunlight is AM1.5G. The sphere is far smaller than the wavelength, and a value for a range is a mean over photon energy. The dip is the lowest clear local minimum from 390 to 750 nm, and its place is only rough.", "The lowest plasmon is taken as the first energy at which ε₁ rises through zero with an ε₂ under 2, or under 5 if that zero is sharp. The strongest peak of energy loss can lie far higher. Over 8 eV ε₁ often grazes zero, so the plasmon can be many eV wide, and another zero could have counted. Its energy hasn't been tested against measurement."], "structure": {"cell": {"a": 18.016, "b": 4.043, "c": 8.366, "beta": 103.64}, "sites": [["Y", "4i", 0.1691, 0, 0.1007], ["Y", "4i", 0.1726, 0, 0.5717], ["Y", "4i", 0.495, 0, 0.739], ["In", "2a", 0, 0, 0], ["P", "4i", 0.3315, 0, 0.6624], ["Se", "2c", 0, 0, 0.5], ["Se", "4i", 0.3329, 0, 0.1695]], "relaxed_in": "r²SCAN", "starting_structure": "a calculated one from the Alexandria database"}, "values": {"unscreened_plasma_energy_of_free_electrons_eV": 3.01, "least_unscreened_plasma_energy_over_polarisations_eV": 2.7, "polarisation_of_plasmon_and_onset": "in the direction in which the crystal conducts best", "lowest_plasmon_eV": 15.96, "interband_onset_eV": null, "reflectance_percent": {"450 nm": 28, "550 nm": 27, "633 nm": 32, "650 nm": 34}, "permittivity_at_633_nm": {"ε1": 1.5, "ε2": 6.7}, "dip_in_reflectance": {"wavelength_nm": 500, "reflectance_percent": 26}, "interband_ε2": {"0.5 eV": 26, "0.75 eV": 16, "1 eV": 14, "1.25 eV": 13, "1.5 eV": 10, "2 eV": 6.3, "3 eV": 7.2, "5 eV": 7.1}, "colour_CIELAB": {"L*": 59, "a*": 6, "b*": -1, "C*": 6}, "sunlight_absorbed_by_an_opaque_piece_percent": 60, "daylight_through_a_10_nm_film_percent": 55, "width_of_hyperbolic_range_eV": 0.0, "absorption_of_a_small_sphere_in_water_um2_per_um3": {"400 to 700 nm": 18, "700 to 1350 nm": 11}, "mean_interband_ε2_from_800_to_2500_nm": 15}, "ground_state": {"method": "r²SCAN", "program": "dft", "energy_above_hull_meV_per_atom": 57, "magnetic_order": "none"}, "notes_on_the_results": {"notes": ["The free electrons' plasma energy is 3.01 eV (3.2 at 42° from a, 3.1 along b and 2.7 at 29° from c). The plasmon is given for light polarised in the direction in which the crystal conducts best. That polarisation's ε₁ first rises through zero at 1.21 eV, but with an ε₂ of 13 that is too damped to count as a plasmon. The lowest zero that is sharp, or has little loss, is the plasmon at 15.96 eV.", "Up to 8 eV, the mean ε₂ of the transitions between bands has a local peak of 7.9 at 5.4 eV. For light polarised in the direction in which the crystal conducts best, the ε₂ of the transitions between bands is already over 1 at 0.3 eV, the lowest energy that is looked at, so no onset is given. A clear window, in which it stays under 1 just above the plasmon, is looked for only where the plasmon lies under 5 eV.", "At 633 nm, depending on the polarisation, the reflectance runs from 31 to 34%, a contrast of 3 points.", "Between 0.5 and 5 eV, a small sphere of it in water absorbs with its most prominent peak at 1.92 eV, where its cross-section for each volume is 21 μm² per μm³ and ε is 0.00 + 5.7i for the polarisation that absorbs most. By 5 eV that cross-section has risen further, to 41. The sphere's plasmon needs ε₁ near −3.5 and a small ε₂.", "From 0.84 eV to 1.92 eV, ε₁ is negative for one polarisation and positive for another, and that is the widest of several such stretches. But to count as hyperbolic it has to be larger in size than ε₂ in both, and no such range is 0.05 eV wide. Within that stretch it comes nearest at 1.57 eV, where ε is −2.6 + 9.1i along b and 2.8 + 9.8i at 25° from a."]}, "run_times": {"this_property": ["r²SCAN single point with independent-particle optics (12 atoms, 240 k-points, 120-point k-mesh for the optics, 183 bands, k·p interpolation between the k-points): 62 s on 16 vCPUs (Intel Xeon)."]}}